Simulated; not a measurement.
{"formula": "InGa3O6", "space_group": "P-1", "property": "point defect", "of": {"defect": "Ga vacancy", "site": ["Ga", "2i", 0.1081, 0.1729, 0.7089]}, "method": {"name": "HSE06 supercell at one k-point, with the atoms held where r²SCAN left them after a search in PBEsol, and corrected for its size", "program": "VASP 6.6.1, with our DFT code for the band gap and the permittivities, and pydefect 0.10.1 for the correction", "known_error": "This sort of defect wasn't checked systematically, but donors' levels deeper than 0.1 eV were 0.3 eV from measured ones on average, and anion vacancies' 0.5 eV; it binds localised holes less deeply than our study in r²SCAN, by up to 2 eV in the widest gaps."}, "notes": ["The remaining notes are on the crystal's structure and ground state.", "The gap in r²SCAN is typically 20 to 30% too narrow, by our tests."], "caution": "Some of these results are doubtful; see the notes after them.", "values": {"stable_charges": null, "transition_levels": null}, "structure": {"cell": {"a": 6.289, "b": 6.498, "c": 6.677, "alpha": 72, "beta": 61.95, "gamma": 75.79}, "sites": [["In", "2i", 0.0768, 0.3118, 0.195], ["Ga", "2i", 0.1081, 0.1729, 0.7089], ["Ga", "2i", 0.4052, 0.8117, 0.2941], ["Ga", "2i", 0.4222, 0.6883, 0.8169], ["O", "2i", 0.0628, 0.6664, 0.0614], ["O", "2i", 0.1295, 0.9665, 0.2635], ["O", "2i", 0.2392, 0.3233, 0.4042], ["O", "2i", 0.3013, 0.6778, 0.6035], ["O", "2i", 0.3683, 0.0101, 0.7688], ["O", "2i", 0.4555, 0.3527, 0.9321]], "relaxed_in": "r²SCAN", "starting_structure": "an ordered model of a disordered alloy, made by putting other elements into a structure from the Materials Project or the Crystallography Open Database and relaxing it with the learned potential PET-OMat"}, "ground_state": {"method": "r²SCAN", "program": "our DFT code", "energy_above_hull_meV_per_atom": 12, "magnetic_order": "none"}, "notes_on_the_results": {"notes": ["Charges from +3 to −3 were calculated, in a supercell of 80 atoms whose images lie 9.7 Å apart. There, at one mean-value k-point, away from Γ, VASP relaxed 66 defect structures with PBEsol, and then, with r²SCAN, the best at each charge that the defect held. A relaxation stops, often at its first step in the second functional, once it is predicted to gain under 4 meV more in the first or 8 meV in the second, and that gain is counted. One that runs out of steps may have up to 50 meV left. The size correction (after Kumagai and Oba) uses a static permittivity of 9.4 to 12.1 by axis. Of three sites it is on the one that is lowest at a charge of −3, by 0.78 and 0.79 eV in PBEsol. Its other charges were started only there, and on another site its levels may differ.", "VASP then ran HSE06 on seven of the defect's structures and on the perfect cell, with the atoms held. Those are the states that were stable in r²SCAN or might become so, and the hybrid hasn't tested any other charge. The valence-band top is the perfect cell's highest level, moved by r²SCAN's step from its k-point to the true top, and the gap of 3.8 eV is HSE06's by our DFT code.", "Its levels in HSE06 aren't settled, since not every run finished soundly.", "Counting from the valence-band top, the study from r²SCAN's energies, in the same gap, has (+3/+2) at 0.96 eV; (+2/+1) at 1.29 eV; (+1/0) at 1.69 eV; (0/−2) unsettled at 1.98 eV; (−2/−3) at 2.72 eV. That study's energy at a charge of −2 isn't plain r²SCAN's, whose self-interaction tends to spread a carrier. The trapped hole's energy is taken from its orbital, as calculated in the same structure without that carrier. Not all of that study's levels are settled.", "These further numbers aren't settled. By HSE06's own states, at +3, +2, +1, 0, −2 and −3, (+3/+2) lies 1.17 eV above the valence-band top, (+2/+1) lies 1.24 eV above the valence-band top, (+1/0) lies 1.75 eV above the valence-band top, (0/−2) lies 1.48 eV below the conduction-band bottom and (−2/−3) lies 1.25 eV below the conduction-band bottom."]}, "run_times": {"this_property": ["Our DFT code, r²SCAN single point (20 atoms, 48 k-points): 10 s on 4 vCPUs (AMD EPYC).", "Our DFT code, HSE06 single point with band energies (20 atoms, 48 k-points, bands at 3 k-points): 2.9 min on 16 vCPUs (AMD EPYC).", "Our DFT code, r²SCAN single point with band energies (20 atoms, 100 k-points, bands at 4 k-points): 9 s on 16 vCPUs (AMD EPYC).", "Our DFT code, r²SCAN DFPT Γ-point phonons, permittivity and Born charges with their ground state (20 atoms, 80 k-points, further k-points of its own for the field's response): 2.5 min on 16 vCPUs (AMD EPYC).", "pydefect, finite-size charge corrections, 86 runs: 2 to 4 s each on 4 vCPUs, summing to 3.5 min.", "Its runs, timed or not, include those on the perfect crystal, and the semilocal search for the defect's structures."]}}